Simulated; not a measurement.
{"material": "amorphous Sb₃₈As₂₂Te₄₀", "nominal_atomic_percent": {"As": 22.0, "Sb": 38.0, "Te": 40.0}, "how_its_cells_were_made": "A learned potential (a NEP) cooled 6 melts of about 100 atoms (starting temperature 1200 K) at 0.7 to 2.1 K/ps, under 0.3 GPa, and another, PET-MAD, annealed them. VASP, in r²SCAN+rVV10 without spin, then relaxed each glass's atoms and volume at 0 K. The melts were cooled under a load, which was chosen to bring six trial glasses near their measured densities. So fast a quench leaves more disorder than a real glass has, and the composition may really crystallise or unmix.", "cell": "Number 4 of 6. One cell's values scatter about the glass's.", "atoms_in_the_cell": {"As": 22, "Sb": 38, "Te": 40}, "structure": {"method": "A learned potential's quench, last relaxed in r²SCAN+rVV10 by our DFT code.", "cubic_cell_side_angstrom": 14.793, "positions_angstrom": {"As": [[8.98, 14.33, 8.49], [9.86, 4.21, 14.08], [3.16, 6.57, 2.64], [11.74, 6.99, 2.67], [10.15, 2.75, 3.44], [9.36, 0.78, 13.62], [11.79, 9.44, 3.16], [3.26, 13.33, 1.53], [2.9, 9.59, 0.91], [1.7, 12.6, 4.85], [2.93, 8.18, 13.64], [2.3, 12.06, 12.55], [12.9, 0.44, 3.71], [8.29, 13.69, 10.75], [5.15, 10.33, 0.34], [1.36, 6.52, 10.01], [8.42, 2.82, 10.56], [7.47, 0.96, 11.91], [4.57, 4.82, 5.92], [2.45, 14.57, 3.47], [12.32, 2.66, 4.72], [10.75, 2.5, 12.56]], "Sb": [[0.72, 3.34, 6.56], [9.61, 9.95, 0.52], [10.53, 13.49, 12.23], [7.34, 13.87, 0.84], [4.81, 8.93, 11.81], [1.96, 14.72, 12.72], [4.9, 11.68, 12.72], [5.08, 10.71, 6.35], [0.82, 6.41, 12.64], [7.6, 7.09, 7.46], [5.34, 13.08, 9.85], [4.37, 4.24, 3.23], [3.13, 8.44, 9.44], [7.03, 12.59, 5.31], [4.26, 6.26, 0.18], [1.7, 0.27, 8.66], [1.42, 11.72, 0.23], [6.36, 3.38, 8.88], [8.97, 11.85, 7.4], [8.18, 4.32, 6.75], [13.34, 2.26, 13.17], [7.86, 3.03, 1.38], [14.39, 9.35, 3.71], [0.26, 0.99, 2.15], [10.42, 9.28, 5.47], [2.84, 4.26, 9.99], [0.84, 5.38, 1.85], [6.16, 7.87, 1.62], [8.8, 9.62, 10.98], [0.98, 10.4, 9.72], [11.09, 0.85, 1.71], [10.57, 4.07, 8.43], [7.85, 4.76, 12.35], [13.65, 10.29, 13.76], [5.54, 12.09, 2.32], [13.05, 12.63, 7.72], [11.98, 8.18, 8.59], [11.99, 5.83, 14.18]], "Te": [[13.87, 6.08, 3.99], [10.86, 11.11, 9.82], [1.47, 3.22, 3.57], [14.67, 14.59, 6.41], [12.62, 5.67, 7.27], [8.17, 7.62, 14.5], [9.55, 13.32, 2.56], [14.41, 8.38, 0.94], [3.96, 0.73, 10.82], [4.18, 0.29, 14.66], [12.13, 12.06, 0.61], [9.85, 6.95, 10.04], [3.26, 12.37, 7.95], [14.53, 10.23, 7.15], [12.3, 0.46, 10.54], [14.43, 13.46, 10.75], [8.73, 1.21, 5.06], [13.1, 4.86, 11.72], [3.18, 10.4, 4.13], [3.09, 1.75, 6.56], [0.4, 2.82, 9.5], [7.06, 5.32, 2.97], [11.19, 8.9, 13.18], [5.45, 7.29, 5.55], [8.2, 11.73, 13.57], [2.48, 4.03, 12.78], [11.2, 12.47, 5.55], [6.52, 0.12, 7.79], [7.91, 10.03, 4.2], [13.0, 3.51, 0.97], [6.71, 10.19, 9.09], [5.99, 6.18, 9.58], [9.88, 6.62, 4.47], [13.78, 8.58, 10.87], [6.04, 3.2, 14.0], [14.46, 12.12, 3.23], [11.28, 1.61, 6.9], [2.22, 5.78, 6.59], [6.48, 1.21, 3.17], [13.73, 14.24, 14.65]]}}, "density": {"method": "The volume that VASP's r²SCAN+rVV10 gave after the learned potential's quench.", "known_error": "It was about 4% under the measured density in 32 chalcogenide glasses and films.", "g_per_cm3": 5.84}, "thermal_conductivity": {"method": "Calculated by the harmonic theory of Allen and Feldman, in r²SCAN+rVV10 without spin, by our plane-wave PAW DFT code. That relaxed the cell's atoms again at its volume, to 0.003 eV/Å, and found its force constants by perturbation theory, at 300 eV and Γ. They were interpolated to 4×4×4 wavevectors. The long-ranged forces of the Born charges are left out in this cell, where the filled and empty levels at that k-point, which may be a defect's, lie within 0.5 eV, and the levels there are smeared by 0.05 eV. A mode's diffusivity sums its couplings to the others by the heat flux, and we gave that sum's delta function a Gaussian's standard deviation of 0.3 meV, which is four spacings of the lower half of the modes. The modes have Bose–Einstein statistics, and the structure is frozen at every temperature. Anharmonicity, the long free paths of sound waves, any electrons' heat and a film's interfaces are left out.", "known_error": "It usually reads low, and it failed its check on changes. For about 35 chalcogenide glasses and films at room temperature, it gave a median of about 0.75 of the measured value, and 0.6 to 1.15 for eight in ten. Most bulk selenides read about 0.7, as did Ge₂Sb₂Te₅, the best-measured film, while one laboratory's films and two Te-rich glasses mostly read high. It followed the changes among bulk Ge–Ga–Se glasses, but among like tellurides it did worse than assuming none. Other temperatures are unchecked, and many such glasses soften or crystallise below 600 K.", "at_300_k_w_per_m_k": 0.163, "along_x_y_and_z_at_300_k_w_per_m_k": [0.171, 0.167, 0.151], "by_temperature_w_per_m_k": {"100 K": 0.153, "150 K": 0.159, "200 K": 0.161, "250 K": 0.163, "300 K": 0.163, "400 K": 0.164, "500 K": 0.164, "600 K": 0.164}}, "notes_on_the_results": {"remarks": ["2 of the 6 melts showed Bragg peaks at first, and ended amorphous only when cooled again, faster."]}, "run_times": ["r²SCAN+rVV10 relaxation, perturbation theory and Allen–Feldman sums in our DFT code (100 atoms): 2,879 s on 16 vCPUs (AMD EPYC)."]}